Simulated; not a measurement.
{"formula": "Li4DyEr3S8", "space_group": "R-3m", "property": "effective masses", "method": {"name": "r²SCAN without spin–orbit coupling or phonons, as the bare bands' conductivity masses, averaged over each edge's carriers at 300 K", "program": "Our DFT code and BoltzTraP2 26.3.1", "known_error": "We have no test with 4f electrons in the core, and in our tests against HSE06 with spin–orbit coupling, r²SCAN's mean masses were 8% off for the electrons of 12 semiconductors and 13% off for the holes of nine, which were mostly too light."}, "notes": ["A carrier's mass is the harmonic mean over directions.", "The distance to the next band is the least at one k-point, among the states within 0.1 eV of the edge.", "Real 4f levels, which are left out, can lie within the gap, and then take the place of a band edge.", "The calculated cell is nearly 4 copies of a smaller one. That folds the bands, so the next band can be the same one, brought from another wavevector.", "The remaining notes are on the crystal's structure and ground state.", "Dy and Er are calculated as trivalent, with their 4f electrons held in the core, so those moments and levels are left out. Their PAW files are pslibrary's, regenerated with an added f projector that was set by agreement with VASP.", "The gap in r²SCAN is usually too narrow, but the 4f levels that are left out, above all Pr's and Tb's, can really lie inside a wide gap, and make the real one narrower still."], "values": {"electron_mass_mₑ": 0.5, "electron_masses_by_direction_mₑ": {"in the ab plane": 0.46, "along c": 0.59}, "electron_density_of_states_mass_mₑ": 1.1, "effective_density_of_conduction_states_at_300_K_per_cm3": 2.8e+19, "distance_to_the_next_conduction_band_eV": 0.0, "hole_mass_mₑ": 0.96, "hole_masses_by_direction_mₑ": {"in the ab plane": 2.1, "along c": 0.45}, "hole_density_of_states_mass_mₑ": 2.8, "effective_density_of_valence_states_at_300_K_per_cm3": 1.2e+20, "distance_to_the_next_valence_band_eV": 0.04}, "structure": {"cell": {"a": 7.749, "c": 18.479}, "sites": [["Li", "3a", 0, 0, 0], ["Li", "9e", 0.5, 0, 0], ["Dy", "3b", 0, 0, 0.5], ["Er", "9d", 0.5, 0, 0.5], ["S", "6c", 0, 0, 0.2491], ["S", "18h", 0.1656, 0.8344, 0.0839]], "relaxed_in": "r²SCAN", "starting_structure": "a calculated one from the Alexandria database"}, "ground_state": {"method": "r²SCAN", "program": "our DFT code", "energy_above_hull_meV_per_atom": 0, "magnetic_order_without_4f_moments": "none"}, "notes_on_the_results": {"notes": ["Two bands meet at the conduction bottom, to within 5 meV."]}, "run_times": {"this_property": ["Our DFT code, r²SCAN single point with band energies, 2 runs (16 atoms, 3×3×3 k-mesh): 6 s (bands at 1 k-point) and 19 s (bands at 31 k-points) on 4 vCPUs (Intel Xeon).", "Our DFT code, r²SCAN single point with band energies, 4 runs (16 atoms, 3×3×3 k-mesh): from 9 s (bands at 115 k-points) to 35 s (bands at 320 k-points) on 16 vCPUs (Intel Xeon), summing to 78 s.", "BoltzTraP2, band interpolation and Boltzmann transport (16 atoms, 6 bands, 244 irreducible k-points): 4 s on 4 vCPUs (Intel Xeon).", "Together these used 23 vCPU-minutes."]}}